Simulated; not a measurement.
{"formula": "RbEu2F7", "space_group": "Cmmm", "property": "a calculation that gave no result", "of": {"calculation": "an absorption spectrum", "settings": {"gap": "HSE06", "wavelength": 589, "thickness": 500}}, "method": {"name": "an absorption spectrum, for the crystal as relaxed in r²SCAN", "program": "dft"}, "notes": ["The remaining notes are on the crystal's structure and ground state.", "r²SCAN puts Eu's filled 4f levels too high, which narrows the gap of a compound of divalent Eu or closes it, and its volume can be 5% too small. It also binds trivalent Eu too weakly, by about 0.6 eV for each Eu atom beyond its usual error, in our test against measurement.", "Beside the open 4f shell of trivalent Ce, Eu or Yb, the gap in r²SCAN usually opens at the 4f levels, and was 4 to 8 times too narrow in our tests on five oxides.", "r²SCAN can choose the wrong magnetic order, or give one to a crystal that really has none."], "caution": "The crystal's structure or ground state is in some doubt; see the notes after the results.", "structure": {"cell": {"a": 7.144, "b": 11.596, "c": 4.458}, "sites": [["Rb", "2a", 0, 0, 0], ["Eu", "4j", 0, 0.3075, 0.5], ["F", "2c", 0.5, 0, 0.5], ["F", "4i", 0, 0.2853, 0], ["F", "8q", 0.1896, 0.1444, 0.5]], "relaxed_in": "r²SCAN", "starting_structure": "a calculated one, made by putting other elements into a structure from the Materials Project or the Crystallography Open Database and relaxing it with the learned potential PET-OMat"}, "ground_state": {"method": "r²SCAN", "program": "dft", "energy_above_hull_meV_per_atom": 58, "magnetic_order": "ferrimagnetic", "kind_of_order_is_decided_in_this_method": false}, "notes_on_the_results": {"notes": ["The electrons settled in another state when the spectrum was calculated.", "The remaining notes are on the crystal's structure and ground state.", "Its Eu has a moment of about 6 μB, which marks it as trivalent, or nearly so. The real trivalent ion has no moment in its ground state, since its orbital moment, which is left out here, cancels its spin. r²SCAN also puts its one empty majority-spin 4f level at or just above the Fermi level, which closes any real gap or makes it far too narrow.", "The magnetic order is undecided, since the states that were compared may fill their orbitals differently. Its opposed Eu moments are equal, as in an antiferromagnet, and it counts as ferrimagnetic only because the cell that was calculated lacks the symmetry that relates their sites in the structure that is given.", "In its magnetic order, a distortion shifts atoms by up to 0.04 Å, which is averaged out in the structure that is given."]}, "run_times": {"this_calculation": ["r²SCAN single point with independent-particle optics (20 atoms, 126 k-points, 1 k-point for the optics, 76 empty bands, spin-polarised): 9.6 min on 16 vCPUs (AMD EPYC)."]}}